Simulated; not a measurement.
{"formula": "Mg2Pd4InSb", "space_group": "R-3m", "property": "Mössbauer parameters", "of": {"nucleus": "121Sb"}, "method": {"name": "r²SCAN", "program": "dft", "known_error": "In our tests its isomer shifts missed 16 measured ones by 0.5 mm/s on average, and its quadrupole couplings missed 83 measured ones of various elements, three of them Sb's, by 10% in the median."}, "notes": ["The parameters are for atoms at rest. Velocities are for the γ ray of 37.13 keV. The coupling is eQVzz, for the ground level's tabulated quadrupole moment Q of −543 mb (Stone, IAEA, INDC(NDS)-0833, 2021).", "The isomer shift is against InSb, from the density at the nucleus by a straight line that is fitted to the measured shifts of 16 sites. In our tests that line put InSb itself at +0.47 mm/s, and not at zero. How well it ranks similar crystals hasn't been tested.", "Spin–orbit coupling is left out, which can move the gradients at and beside In and Sb. In our tests it moved some heavy elements' by next to nothing, and Bi's in Bi₂Se₃ by over half."], "caution": "Some of these results are doubtful; see the notes after them.", "values": {"sites": {"Sb": {"isomer_shift_mm_per_s": 1.77, "quadrupole_coupling_mm_per_s": -0.36, "Vzz_1e21_V_per_m2": 0.82, "asymmetry": 0, "Vzz_axis": "along c (towards a neighbouring Pd)"}}}, "structure": {"cell": {"a": 4.565, "c": 22.333}, "sites": [["Mg", "6c", 0, 0, 0.2517], ["Pd", "6c", 0, 0, 0.1257], ["Pd", "6c", 0, 0, 0.3751], ["In", "3a", 0, 0, 0], ["Sb", "3b", 0, 0, 0.5]], "relaxed_in": "r²SCAN", "starting_structure": "a calculated one from the Alexandria database"}, "ground_state": {"method": "r²SCAN", "program": "dft", "energy_above_hull_meV_per_atom": 10, "magnetic_order": "none"}, "notes_on_the_results": {"notes": ["At Sb, a coarser mesh of k-points changes the quadrupole coupling by 0.04 mm/s.", "By Löwdin's projections, Sb's valence shell holds 1.62 s and 3.81 p electrons, of which the p orbital along the axis of Vzz holds 1.25 electrons, and the two across it 1.28 each on average. These counts move charge from anions to cations, so they compare only between sites with like neighbours, and to about 0.03 electron. In our tests an imbalance of under 0.2 electron followed the gradient poorly. In a few test crystals an s electron was worth about −19 mm/s of shift, and a p electron +1."]}, "run_times": {"this_property": ["r²SCAN single point with electric field gradients (8 atoms, 2,916 k-points): 15 s on 16 vCPUs (AMD EPYC).", "r²SCAN single point with electric field gradients (8 atoms, 1,372 k-points): 32 s on 4 vCPUs (AMD EPYC).", "r²SCAN single point (8 atoms, 864 k-points): 26 s on 4 vCPUs (AMD EPYC).", "Together these used 7.9 vCPU-minutes."]}}